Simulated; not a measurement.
{"formula": "Sc4CBi2", "space_group": "I4/mmm", "property": "magnetic ground state among collinear orders", "method": {"name": "r²SCAN", "program": "dft", "known_error": "On metals with no moment on V to Ni or in an f shell in our tests, it told rightly whether a magnet has a net moment or is an antiferromagnet in 4 of 7, gave moments to 7 of 18 that have no magnetic order, and made weak magnets' moments several times too large. Its competing phases and elements may have used one too. Put on one zero, their energies agreed within 0.13 meV per atom in nine of ten, but about one magnetic run in fifty ended in another state."}, "notes": ["The moments are spins alone, and a site's is that within a sphere whose radius is about 0.4 of its atom's shortest bond.", "A label such as Sc1 counts that element's sites, in the structure's order.", "The values with spin–orbit coupling rest on a further run, with no atom moved and the spins started along c. All the others leave it out.", "The polarisation is averaged over about 0.1 eV."], "caution": "Some of these results are doubtful; see the notes after them.", "values": {"magnetic_order": "ferromagnetic", "kind_of_order_is_decided_in_this_method": false, "net_moment_μB_per_formula_unit": 1.15, "magnetisation_T": 0.087, "site_moments_μB": {"Sc1": 0.13, "Sc2": 0.17, "C": -0.06}, "spin_polarisation_at_fermi_level_percent": 25, "with_spin_orbit": {"sizes_of_spin_moments_μB": {"Sc": 0.13}, "net_spin_moment_μB_per_formula_unit": 1.03}, "without_it_on_the_same_k_points": {"sizes_of_spin_moments_μB": {"Sc": 0.12}, "net_spin_moment_μB_per_formula_unit": 0.92}, "list_of_orders": [{"order": "parallel spins", "energy_meV_per_magnetic_atom": 0}, {"order": "no moments", "energy_meV_per_magnetic_atom": 2.2}]}, "structure": {"cell": {"a": 4.503, "c": 15.111}, "sites": [["Sc", "4c", 0, 0.5, 0], ["Sc", "4e", 0, 0, 0.1494], ["C", "2a", 0, 0, 0], ["Bi", "4e", 0, 0, 0.3529]], "relaxed_in": "r²SCAN", "starting_structure": "a calculated one from the Open Quantum Materials Database"}, "ground_state": {"method": "r²SCAN", "program": "dft", "energy_above_hull_meV_per_atom": 0}, "notes_on_the_results": {"notes": ["By their coarse meshes of k-points, the list's energies can be several meV off.", "The magnetic order is undecided, since the lowest states are too close to rank with confidence. One of them has no moments, and the values are for another. DFT often gives a metal weak moments that the real one lacks, so this one's may not be real.", "This is the lowest state found from nine collinear starts. The list's distances and energies, per Sc, are from rougher runs with fewer k-points, on the structure relaxed from parallel spins. With the two compared states relaxed and with the full k-points, the best other state lies 2.2 meV per Sc higher."]}}